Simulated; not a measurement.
{"formula": "Ba3Ca4Ag4", "space_group": "Immm", "property": "orbital make-up of the electronic states", "method": {"name": "r²SCAN, with Löwdin's projections of the states", "program": "our DFT code", "known_error": "In our tests on 61 crystals, our DFT code and VASP agreed within 0.05 eV on a centre and 1 point on a share nine times in ten, but another choice of orbitals often changes a share by 10 to 60% of itself, and typically moves a centre by 0.1 eV, or by 0.3 for an early metal's d and 0.7 for a metal's p."}, "notes": ["Our DFT code projects the states on free atoms' orbitals, made orthogonal by Löwdin's method, and our own script averages over energy, so counts and shares are approximate.", "A shell's centre is the mean energy of the middle 80% of its filled states, over all its element's atoms, and its marks are the means around their 10% and 90% points. Its count includes its share of the bonds, so a formally empty shell has one too.", "Energies are from the Fermi level, and states are counted down to −12 eV, or −17 for Ba 5p. A shell may have gaps between its marks, so its centre is a mean and needn't be a level. Weight in a distant band can pull a mark far out, and the centre too.", "Densities of states are of both spins, and are converged to about 5%, except beside narrow peaks and in dips. Those at the Fermi level are averaged over about 0.1 eV, so beside a steep edge they take in its tail.", "The rest of the states lies in shells that aren't named, such as most elements' outer s, or in no orbital, as between the atoms. Most metals' empty p shells aren't projected on, so their neighbours' counts and shares take in part of that weight.", "The empty d shells of Ba and Ca are projected on for the shares, and not for the counts.", "The d shells of Ba and Ca are wide enough to take in part of the neighbours' states, so their weight at the Fermi level can be too high.", "These states are calculated without spin–orbit coupling, which would split Ba 5p."], "values": {"filled_shells": {"Ba 5p": {"electrons_per_atom": 6.0, "centre_eV": -14.46, "lower_mark_eV": -14.7, "upper_mark_eV": -14.3}, "Ag 4d": {"electrons_per_atom": 9.9, "centre_eV": -4.99, "lower_mark_eV": -5.1, "upper_mark_eV": -4.8}}, "states_at_the_fermi_level_per_eV_per_atom": 0.82, "mean_states_per_eV_per_atom_in_ranges_from_the_fermi_level": {"−1.5 to 0 eV": 0.52, "−0.3 to 0 eV": 0.67, "0 to 0.3 eV": 0.92, "0 to 1.5 eV": 1.18}, "shares_at_the_fermi_level_percent": {"Ba 5d": 40, "Ca 3d": 24, "Ag 4d": 1, "the rest": 35}, "states_at_the_fermi_level_per_eV_per_atom_of_its_element": {"Ba 5d": 1.2, "Ca 3d": 0.53, "Ag 4d": 0.028}}, "structure": {"cell": {"a": 4.43, "b": 9.777, "c": 18.122}, "sites": [["Ba", "2a", 0, 0, 0], ["Ba", "4j", 0.5, 0, 0.3949], ["Ca", "8l", 0, 0.3129, 0.3256], ["Ag", "4h", 0, 0.2153, 0.5], ["Ag", "4i", 0, 0, 0.2443]], "relaxed_in": "r²SCAN", "starting_structure": "a calculated one from the Alexandria database"}, "ground_state": {"method": "r²SCAN", "program": "our DFT code", "energy_above_hull_meV_per_atom": 45, "magnetic_order": "none"}, "notes_on_the_results": {"notes": ["Within 1.5 eV of the Fermi level the density of states, per eV and atom and averaged over about 0.1 eV, is highest (1.52) at +0.50 eV. Within 1.5 eV of the Fermi level it is lowest (0.36) at the lower end of that range."]}, "run_times": {"this_property": ["Our DFT code, r²SCAN single point with density of states, 2 runs (11 atoms, 8×8×8 k-mesh, 15×15×15 k-mesh for the density of states): 1.7 min each on 16 vCPUs (AMD EPYC).", "Of these, the runs added for the analysis of the shells (methods run: r²SCAN) used 27 vCPU-minutes.", "Of these, the runs added for the analysis of the Fermi level (methods run: r²SCAN) used 27 vCPU-minutes.", "A calculation may also rest on runs that weren't added for it."]}}